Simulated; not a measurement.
{"conductor": "VSi2 (C40)", "space_group": "P6_222 (180)", "shape": "a free-standing (10-10) film with both faces ending in Si that, as cut, lies 0.64 Å above the next layer, of Si", "atoms_in_the_bare_cut's_repeat": "V2Si6", "nominal_thickness_nm_at_r²SCAN's_lattice": 0.35, "series": ["The (10-10) films of VSi2 (C40) with both faces ending in Si that, as cut, lies 0.64 Å above the next layer, of Si"], "about": "The ballistic conductance counts the channels that are open along the current, with the atoms at rest. It's the most that this perfect periodic structure could pass, with ideal contacts, and isn't a resistivity: a real line conducts far less once it's longer than a mean free path, and roughness can scatter its surface's states most.", "method": "Plane-wave PAW DFT in VASP, in r²SCAN, PBEsol and RPBE, at 450 eV, with the datasets Si and V_pv, about 15 Å of vacuum and no dipole correction. The structure is r²SCAN's, and in PBEsol and RPBE it's scaled evenly to that method's own bulk volume, without being relaxed again. The self-consistent run, which gives the work function, has a Gaussian smearing of 0.06 eV, and k-points that span 60 Å or more. In its fixed potential we took the bands and their slopes at 704 k-points in r²SCAN, on a mesh that is 3 times as fine near the Fermi level. Our own script then continued each level linearly across its cell of that mesh, found the chemical potential at 300 K, and averaged the number of open channels over the electrons' energies. The bulk's values are calculated likewise, along the same direction. The nominal thickness is that of a layer that holds the conductor's atoms at the bulk's mean volume for an atom. The excess energy is at 0 K, over as much of the bulk crystal as its atoms make, with the rest as diamond Si. That is a lower bound, as the conductor may form a richer compound before it can stand beside that element. 1 fΩ m² is 10⁻¹⁵ Ω m², and one quantum is 77.5 µS.", "structure_found_by": "It's a flat cut through the crystal. It keeps r²SCAN's bulk lattice along its plane, in the shortest repeat. PBEsol relaxed all its atoms, both as cut and from a shaken start with no symmetry. The shaken one ended no lower, to within 5 meV, so r²SCAN then relaxed the other. Longer repeats and other packings weren't searched, so it needn't be the lowest form, and a real film might reconstruct or break up. r²SCAN's relaxation has 0.1 eV of smearing, and k-points that span 40 Å or more. With those it also tried a start with parallel moments and one with mixed signs. The cell is 0.098 eV lower with moments, so it was relaxed again with them, and the other methods start from those. Each method's final run also started from larger moments, whose state is taken, with no further relaxation, if it's over 3 meV lower. Another magnetic order may be lower still.", "tests": "Our sums gave free electrons' exact conductance within 1% in one, two and three dimensions, but they can miscount at a node or a small gap, usually upwards, unless the mesh there is very fine. Several metals' bulk conductances are within about 1% of those that a second code, our DFT code, gave by another method, and CoSi's and CuAl2's within 3%. A finer mesh moved most tested bulks' by at most about 1%. In seven films, of Cu, Ru, Mo, NiAl, MoP, CoSi and NbAs, a cutoff of 600 eV, 5 Å more vacuum, denser k-points or a finer mesh for the bands moved r²SCAN's conductance by at most 1.1%, its excess energy by 0.4% and its work function by 0.03 eV (0.7%). ", "lab_check": "The conductance hasn't been checked against measurements. The work functions missed our check, on 24 clean faces of ten elements, in films of 1.5 nm or more, against Derry, Kern and Worth's recommended values (as arXiv:1902.07811 quotes them). On average r²SCAN's were 0.28 eV (5.9%) off, PBEsol's 0.20 eV (4.2%) and RPBE's 0.41 eV (8.7%), mostly too low, where our mark was 5%. Their changes between faces were 38 to 43% off, against a mark of 35%, though about 89% had the right sign.", "doubts": ["Some of these results are doubtful; see the notes after them."], "results": {"r²SCAN": {"ballistic_conductance_along": {"[1-210]": {"in_quanta_of_2e2_over_h_per_nm_of_width": 2.75, "per_area_of_the_cross_section_per_fOhm_m2": 0.612, "the_bulk's_per_fOhm_m2": 0.408, "over_the_bulk's": 1.5, "quanta_with_the_chemical_potential_shifted_by_eV": {"-0.2": 3.12, "-0.1": 2.87, "+0.1": 2.88, "+0.2": 2.78}, "percent_in_the_up_spin": 49, "conductivity_over_the_bulk's_if_all_states_had_one_lifetime": 3.68}, "[0001]": {"in_quanta_of_2e2_over_h_per_nm_of_width": 3.2, "per_area_of_the_cross_section_per_fOhm_m2": 0.71, "the_bulk's_per_fOhm_m2": 0.403, "over_the_bulk's": 1.76, "quanta_with_the_chemical_potential_shifted_by_eV": {"-0.2": 2.86, "-0.1": 3.14, "+0.1": 3.44, "+0.2": 3.17}, "percent_in_the_up_spin": 38, "conductivity_over_the_bulk's_if_all_states_had_one_lifetime": 2.81}}, "density_of_states_at_the_chemical_potential_per_eV_and_atom_of_the_conductor": 0.443, "the_bulk's_density_of_states": 0.635, "work_function_eV": 4.68, "excess_energy_eV_per_atom": 0.762, "excess_energy_per_nominal_surface_J_m2": 1.7, "moments_in_the_atoms'_spheres_muB": {"least": -0.02, "most": 1.06, "sum": 2.04}}, "PBEsol": {"lengths_scaled_by": 0.9987, "ballistic_conductance_along": {"[1-210]": {"in_quanta_of_2e2_over_h_per_nm_of_width": 3.59, "per_area_of_the_cross_section_per_fOhm_m2": 0.798, "the_bulk's_per_fOhm_m2": 0.43, "over_the_bulk's": 1.85, "quanta_with_the_chemical_potential_shifted_by_eV": {"-0.2": 3.76, "-0.1": 3.59, "+0.1": 3.81, "+0.2": 3.74}, "conductivity_over_the_bulk's_if_all_states_had_one_lifetime": 3.87}, "[0001]": {"in_quanta_of_2e2_over_h_per_nm_of_width": 2.12, "per_area_of_the_cross_section_per_fOhm_m2": 0.47, "the_bulk's_per_fOhm_m2": 0.437, "over_the_bulk's": 1.08, "quanta_with_the_chemical_potential_shifted_by_eV": {"-0.2": 3.03, "-0.1": 2.38, "+0.1": 2.56, "+0.2": 3.48}, "conductivity_over_the_bulk's_if_all_states_had_one_lifetime": 1.4}}, "density_of_states_at_the_chemical_potential_per_eV_and_atom_of_the_conductor": 0.54, "the_bulk's_density_of_states": 0.719, "work_function_eV": 4.52, "excess_energy_eV_per_atom": 0.813, "excess_energy_per_nominal_surface_J_m2": 1.82, "moments_in_the_atoms'_spheres_muB": "none"}, "RPBE": {"lengths_scaled_by": 1.0118, "ballistic_conductance_along": {"[1-210]": {"in_quanta_of_2e2_over_h_per_nm_of_width": 2.99, "per_area_of_the_cross_section_per_fOhm_m2": 0.655, "the_bulk's_per_fOhm_m2": 0.417, "over_the_bulk's": 1.57, "quanta_with_the_chemical_potential_shifted_by_eV": {"-0.2": 3.35, "-0.1": 3.22, "+0.1": 2.56, "+0.2": 2.98}, "percent_in_the_up_spin": 59, "conductivity_over_the_bulk's_if_all_states_had_one_lifetime": 3.02}, "[0001]": {"in_quanta_of_2e2_over_h_per_nm_of_width": 3.2, "per_area_of_the_cross_section_per_fOhm_m2": 0.703, "the_bulk's_per_fOhm_m2": 0.414, "over_the_bulk's": 1.7, "quanta_with_the_chemical_potential_shifted_by_eV": {"-0.2": 2.99, "-0.1": 2.99, "+0.1": 2.74, "+0.2": 2.87}, "percent_in_the_up_spin": 47, "conductivity_over_the_bulk's_if_all_states_had_one_lifetime": 2.32}}, "density_of_states_at_the_chemical_potential_per_eV_and_atom_of_the_conductor": 0.775, "the_bulk's_density_of_states": 0.732, "work_function_eV": 4.51, "excess_energy_eV_per_atom": 0.678, "excess_energy_per_nominal_surface_J_m2": 1.48, "moments_in_the_atoms'_spheres_muB": {"least": -0.01, "most": 0.78, "sum": 1.5}}}, "agreement_on_the_conductance_per_area": {"[1-210]": {"range_across_methods_as_percent_of_their_mean": 27, "it_is": "above the bulk's in every method"}, "[0001]": {"range_across_methods_as_percent_of_their_mean": 38, "it_is": "above the bulk's in every method"}}, "inside_the_film": {"about": "In r²SCAN. The shares of the conductance along [1-210] weigh each state by its projections on the atoms' spheres, which favour d orbitals.", "layers": 5, "spacings_of_the_top_layers_in_the_bulk_and_here_A": [[0.638, 0.845], [0.687, 0.404], [0.687, 0.404]], "percent_of_the_conductance_by_layer_from_the_top": [["Si2", 8.9], ["Si", 3.4], ["V2", 75.4], ["Si", 3.4], ["Si2", 8.9]]}, "structure_in_r²SCAN": {"repeat_A": [[4.5326, 0.0, 0.0], [0.0, 6.3219, 0.0]], "currents'_directions": {"[1-210]": [1.0, 0.0, 0.0], "[0001]": [0.0, 1.0, 0.0]}, "atoms_A": [["Si", 1.181, 3.006, 7.551], ["Si", 3.352, 5.423, 7.551], ["Si", 4.533, 7.376, 8.396], ["V", 3.399, 3.235, 8.8], ["V", 1.133, 5.194, 8.8], ["Si", 2.266, 7.376, 9.204], ["Si", 3.447, 5.423, 10.049], ["Si", 1.085, 3.006, 10.049]], "their_moments_muB": [-0.01, -0.01, -0.02, 1.04, 1.04, -0.02, -0.01, -0.01]}, "notes_on_the_results": {"doubts": ["It has moments in r²SCAN, unlike the bulk in these runs. r²SCAN tends to overestimate a metal's moments, so they may be too large or spurious.", "The methods differ by over half on the largest moment, which is part of their spread."]}, "run_times": ["r²SCAN relaxation of a bulk crystal, in VASP, 4 runs (2 to 9 atoms): 14 to 182 s each on 16 vCPUs (AMD EPYC, Intel Xeon).", "r²SCAN bands of a bulk crystal, in VASP (9 atoms): 498 s on 32 vCPUs (AMD EPYC).", "PBEsol relaxation of a bulk crystal, in VASP, 4 runs (2 to 9 atoms): 5 to 96 s each on 16 vCPUs (AMD EPYC, Intel Xeon).", "PBEsol bands of a bulk crystal, in VASP (9 atoms): 171 s on 32 vCPUs (AMD EPYC).", "RPBE relaxation of a bulk crystal, in VASP, 4 runs (2 to 9 atoms): 10 to 122 s each on 16 vCPUs (AMD EPYC, Intel Xeon).", "RPBE bands of a bulk crystal, in VASP (9 atoms): 220 s on 32 vCPUs (AMD EPYC).", "PBEsol relaxation of a film, in VASP, 2 runs (8 atoms): 139 to 302 s each on 16 vCPUs (AMD EPYC).", "r²SCAN relaxation of a film, in VASP, 2 runs (8 atoms): 362 to 1,380 s each on 16 vCPUs (AMD EPYC, Intel Xeon).", "r²SCAN single point of a film, in VASP, 3 runs (8 atoms): 263 to 570 s each on 16 vCPUs (AMD EPYC, Intel Xeon).", "r²SCAN bands of a film, in VASP (8 atoms): 7,540 s on 16 vCPUs (AMD EPYC).", "r²SCAN single point of a bulk crystal, in VASP, 2 runs (2 to 9 atoms): 27 to 624 s each on 16 vCPUs (AMD EPYC).", "PBEsol bands of a film, in VASP (8 atoms): 2,651 s on 16 vCPUs (AMD EPYC).", "PBEsol single point of a film, in VASP (8 atoms): 179 s on 16 vCPUs (Intel Xeon).", "PBEsol single point of a bulk crystal, in VASP, 2 runs (2 to 9 atoms): 9 to 173 s each on 16 vCPUs (AMD EPYC, Intel Xeon).", "RPBE bands of a film, in VASP (8 atoms): 2,511 s on 16 vCPUs (AMD EPYC).", "RPBE single point of a film, in VASP (8 atoms): 264 s on 16 vCPUs (AMD EPYC).", "RPBE single point of a bulk crystal, in VASP, 2 runs (2 to 9 atoms): 9 to 253 s each on 16 vCPUs (AMD EPYC)."]}